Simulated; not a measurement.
{"formula": "Ba3Gd2IrO9", "space_group": "P-3m1", "property": "refractive index and optical absorption", "method": {"name": "r²SCAN by independent particles, moved to HSE06's gap, without excitons, local fields, phonons or spin–orbit coupling", "program": "dft", "known_error": "We have no test on magnets, and in our tests on 54 other crystals with direct gaps over 1.2 eV, it missed the refractive index measured below the gap by 3% on average."}, "notes": ["Spin–orbit coupling, which is left out, may change the gap and this spectrum.", "The onsets share the error of HSE06's gap. In our one test on a magnet of a 4d or 5d metal HSE06's gap was about 2 eV wider than the measured one, and in 44 magnetic insulators of 3d metals it missed by 0.7 eV on average.", "The remaining notes are on the crystal's structure and ground state.", "The magnetic orders were compared without spin–orbit coupling, which is strong on Ir, and can change which is lowest.", "r²SCAN can choose the wrong magnetic order, or give one to a crystal that really has none."], "caution": "Some of these results are doubtful; see the notes after them.", "values": {"refractive_index_at_long_wavelengths": 2.3, "electronic_permittivity": 5.29, "refractive_index_at_589_nm": 2.43, "refractive_index_at_589_nm_by_polarisation": {"across c": 2.4, "along c": 2.49}, "birefringence_at_long_wavelengths": 0.021, "birefringence_at_589_nm": 0.082, "abbe_number": null, "onset_of_direct_absorption_at_1_per_μm_eV": 1.82, "onset_above_band_gap_eV": 0.15, "onset_of_direct_absorption_at_10_per_μm_eV": 2.7, "direct_absorption_at_589_nm_per_μm": 8.1, "efficiency_of_an_ideal_solar_cell_0.5_μm_thick_by_direct_absorption_percent": 24.9}, "structure": {"cell": {"a": 6.082, "c": 7.393}, "sites": [["Ba", "1a", 0, 0, 0], ["Ba", "2d", "1/3", "2/3", 0.3169], ["Gd", "2d", "1/3", "2/3", 0.8251], ["Ir", "1b", 0, 0, 0.5], ["O", "3e", 0.5, 0, 0], ["O", "6i", 0.1506, 0.8494, 0.649]], "relaxed_in": "r²SCAN", "starting_structure": "a guess, made by putting other elements into another crystal's structure, and relaxing or resizing it with learned potentials"}, "ground_state": {"method": "r²SCAN", "program": "dft", "energy_above_hull_meV_per_atom": 2, "magnetic_order": "ferrimagnetic"}, "notes_on_the_results": {"notes": ["Every transition is moved up by 1.03 eV, which makes the least direct gap 1.71 eV, as in HSE06. The band gap in HSE06 is 1.68 eV, and without phonons nothing is absorbed between the two.", "The transition across r²SCAN's least direct gap, at Γ, is weak: its Kane energy 2|p|²/m is 0.08 eV, as a mean over polarisations (0.11 across c and 0.00 along c). That is summed over the 2 transitions within about 0.03 eV of the lowest. The first transition at that point whose mean Kane energy is 1 eV or more lies 1.08 eV higher.", "The polarisations' onsets lie close together: their spread, from where one reaches 1 per μm to where all do, is 0.02 eV.", "Up to 9 eV, the mean ε₂, smoothed by 0.1 eV, has peaks of 1.9 at 2.1 eV, 4.6 at 3.3 eV, 6.6 at 6.4 eV and 5.4 at 7.9 eV.", "Light of 589 nm lies above the direct gap, so the index there is the real part of a complex one, which we haven't tested and which can change fast with the wavelength. The mean index doesn't rise from 656 nm to 486, where it is 2.77 and 2.48, so it has no Abbe number.", "Sunlight (AM1.5G) offers 23.2 mA/cm² above the band gap of 1.68 eV, of which a film 500 nm thick on a mirror, with no reflection at its front, absorbs 19.7. With only the radiative loss of a perfect absorber with that gap, a film's efficiency would be 24.9%. That is as uncertain as the absorption near the edge.", "The shift exceeds the gap that it corrects, so the strength of the absorption near the edge is uncertain. Where that absorption is strong, the index is uncertain too, even at long wavelengths. In a magnet one shift for all transitions is crude, and those within an ion's own shell, which colour many such crystals, are missing. If p, d or f levels of Ir form a band edge, spin–orbit coupling mixes them, which can brighten a weak or forbidden transition, though not one that parity forbids. r²SCAN misplaces the f levels of Gd, so the transitions from or to them are unreliable.", "The remaining notes are on the crystal's structure and ground state.", "Without a U, the gap in r²SCAN of a compound with moments on an open d shell can be several times too narrow."]}, "run_times": {"this_property": ["HSE06 single point with band energies (15 atoms, 36 k-points, bands at 6 k-points, spin-polarised): 34 s on 16 vCPUs (AMD EPYC).", "r²SCAN single point with independent-particle optics (15 atoms, 144 k-points, 168 bands, k·p interpolation between the k-points, spin-polarised): 3.5 min on 4 vCPUs (Intel Xeon).", "r²SCAN single point with independent-particle optics (15 atoms, 144 k-points, 1 k-point for the optics, 65 empty bands, spin-polarised): 3.1 min on 4 vCPUs (Intel Xeon).", "Together these used 35 vCPU-minutes."]}}